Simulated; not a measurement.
{"material": "amorphous Zr₀.₉Sc₀.₁O₁.₉₅ on GaN", "family": "amorphous insulators on GaN and silicon carbide", "design": {"channel": "GaN", "host": "Zr", "guest": "Sc", "share": 0.1, "nitrogen": 0}, "what": "one periodic stack of partly crystallised Zr₀.₉Sc₀.₁O₁.₉₅ and GaN(0001), with two interfaces", "formula": "Ga120Sc4Zr32H18N120O79", "method": "Quenched from the melt with the learned potential PET-MAD, and partly relaxed in r²SCAN with the channel's inner planes held. The barriers use this stack's line-up, HSE06 edges for the channel, and dielectric-dependent PBE0 edges for the vibrating glass. The channel is two mirrored halves, whose backs are capped with hydrogen and face each other across a gap.", "check_against_measurements": {"summary": "Barriers for holes were compared with 18 photoemission values from three groups, mostly of simple oxides on GaN. A change of insulator within one group's values was 0.63 eV off, against 1.03 eV for predicting no change, but among the metal oxides alone it was hardly better than predicting no change. Barriers for electrons failed the same check (1.6 eV off, no better than no change), and oxynitrides, the interface's own dipole and the other properties are unchecked.", "properties": {"barrier for holes": {"bar": "missed, with an error in a change of 0.63 eV, where 0.5 was allowed and predicting no change gives 1.03", "least_change_taken_as_resolved": "0.65 eV"}}, "failed": {"barrier for electrons": "an error in a change of 1.63 eV, against a bar of 0.50 and 1.60 for predicting no change"}}, "known_limit": "Against 12 measured cases on GaN and SiC, ten of this method's conduction edges were within about 0.8 eV, as often high as low. MgO's was about 3 eV too low, and that of an oxide of Al and Ti 1.5 eV too high. So a change in the barrier for electrons between insulators was no better than predicting none.", "caveats": ["By our own rule, a cell is partly crystallised if its cations' strongest Bragg peak is over half a perfect crystal's. Glassy ones have 0.15 to 0.4 of it, and some lie between.", "The hybrid's gaps of these glasses can miss those of real films by about 2 eV either way. Silica's is 9.9 eV against a measured 8.9 (Afanas'ev and Stesmans, 2000), and MgO's barriers on GaN are 2.3 eV for holes and 0.1 for electrons, against a measured 1.2 and 2.8 (Supardan and colleagues, 2019)."], "against_photoemission": "This very pair wasn't compared. In the check's ZrO₂ on GaN, the insulator's conduction edge over the channel's valence edge is 0.32 eV below one group's measured value, and the barrier for holes is 0.75 eV above one group's measured value. This design may miss by another amount.", "quench_ps": 13.8, "partly_crystallised": true, "strongest_bragg_peak_of_the_cations": 0.513, "barriers_ev": {"electrons": 1.207, "holes": 1.259}, "r2scan_gap_at_one_k_point_ev": 2.325, "largest_force_left_ev_angstrom": 0.15, "structure_from_learned_potential": {"lattice_angstrom": [[9.567, 5.524, 0.0], [-9.567, 5.524, 0.0], [0.0, 0.0, 44.632]], "sites_fractional": [["Ga", 0.0012, 0.5028, 0.6275], ["Ga", 0.1672, 0.8378, 0.628], ["Ga", 0.0041, 0.0062, 0.6269], ["Ga", 0.1639, 0.3346, 0.6285], ["Ga", 0.3349, 0.6711, 0.6288], ["Ga", 0.3363, 0.1723, 0.6286], ["Ga", 0.5033, 0.5018, 0.6289], ["Ga", 0.6673, 0.8359, 0.6291], ["Ga", 0.5004, 0.0029, 0.6297], ["Ga", 0.6747, 0.3439, 0.6289], ["Ga", 0.8376, 0.6756, 0.6275], ["Ga", 0.8328, 0.1679, 0.6264], ["N", 0.1683, 0.6692, 0.6143], ["N", 0.3363, 0.0054, 0.6146], ["N", 0.1708, 0.1726, 0.6135], ["N", 0.334, 0.5017, 0.6155], ["N", 0.5019, 0.8372, 0.6142], ["N", 0.5045, 0.3374, 0.6143], ["N", 0.6676, 0.6703, 0.6145], ["N", 0.8334, 0.0008, 0.6139], ["N", 0.6662, 0.1717, 0.6149], ["N", 0.8379, 0.5084, 0.6135], ["N", 0.0033, 0.8396, 0.6131], ["N", 0.9993, 0.3354, 0.6133], ["Ga", 0.1671, 0.667, 0.5705], ["Ga", 0.3341, 0.0009, 0.5708], ["Ga", 0.1676, 0.1676, 0.5702], ["Ga", 0.3334, 0.5002, 0.571], ["Ga", 0.5003, 0.834, 0.5707], ["Ga", 0.5007, 0.3338, 0.5707], ["Ga", 0.6667, 0.6672, 0.5706], ["Ga", 0.833, 0.9995, 0.5702], ["Ga", 0.6657, 0.1672, 0.5708], ["Ga", 0.8338, 0.5009, 0.5702], ["Ga", 0.0007, 0.8339, 0.57], ["Ga", 0.0003, 0.3338, 0.57], ["N", 0.0, 0.5, 0.5561], ["N", 0.1667, 0.8333, 0.5561], ["N", 0.0, 0.0, 0.5561], ["N", 0.1667, 0.3333, 0.5561], ["N", 0.3333, 0.6667, 0.5561], ["N", 0.3333, 0.1667, 0.5561], ["N", 0.5, 0.5, 0.5561], ["N", 0.6667, 0.8333, 0.5561], ["N", 0.5, 0.0, 0.5561], ["N", 0.6667, 0.3333, 0.5561], ["N", 0.8333, 0.6667, 0.5561], ["N", 0.8333, 0.1667, 0.5561], ["Ga", 0.0, 0.5, 0.5123], ["Ga", 0.1667, 0.8333, 0.5123], ["Ga", 0.0, 0.0, 0.5123], ["Ga", 0.1667, 0.3333, 0.5123], ["Ga", 0.3333, 0.6667, 0.5123], ["Ga", 0.3333, 0.1667, 0.5123], ["Ga", 0.5, 0.5, 0.5123], ["Ga", 0.6667, 0.8333, 0.5123], ["Ga", 0.5, 0.0, 0.5123], ["Ga", 0.6667, 0.3333, 0.5123], ["Ga", 0.8333, 0.6667, 0.5123], ["Ga", 0.8333, 0.1667, 0.5123], ["N", 0.1667, 0.6667, 0.4979], ["N", 0.3333, 1.0, 0.4979], ["N", 0.1667, 0.1667, 0.4979], ["N", 0.3333, 0.5, 0.4979], ["N", 0.5, 0.8333, 0.4979], ["N", 0.5, 0.3333, 0.4979], ["N", 0.6667, 0.6667, 0.4979], ["N", 0.8333, 1.0, 0.4979], ["N", 0.6667, 0.1667, 0.4979], ["N", 0.8333, 0.5, 0.4979], ["N", 0.0, 0.8333, 0.4979], ["N", 1.0, 0.3333, 0.4979], ["Ga", 0.1667, 0.6667, 0.4541], ["Ga", 0.3333, 1.0, 0.4541], ["Ga", 0.1667, 0.1667, 0.4541], ["Ga", 0.3333, 0.5, 0.4541], ["Ga", 0.5, 0.8333, 0.4541], ["Ga", 0.5, 0.3333, 0.4541], ["Ga", 0.6667, 0.6667, 0.4541], ["Ga", 0.8333, 1.0, 0.4541], ["Ga", 0.6667, 0.1667, 0.4541], ["Ga", 0.8333, 0.5, 0.4541], ["Ga", 0.0, 0.8333, 0.4541], ["Ga", 1.0, 0.3333, 0.4541], ["N", 0.0, 0.5, 0.4397], ["N", 0.1667, 0.8333, 0.4397], ["N", 0.0, 0.0, 0.4397], ["N", 0.1667, 0.3333, 0.4397], ["N", 0.3333, 0.6667, 0.4397], ["N", 0.3333, 0.1667, 0.4397], ["N", 0.5, 0.5, 0.4397], ["N", 0.6667, 0.8333, 0.4397], ["N", 0.5, 0.0, 0.4397], ["N", 0.6667, 0.3333, 0.4397], ["N", 0.8333, 0.6667, 0.4397], ["N", 0.8333, 0.1667, 0.4397], ["Ga", 0.0, 0.5, 0.3959], ["Ga", 0.1667, 0.8333, 0.3959], ["Ga", 0.0, 0.0, 0.3959], ["Ga", 0.1667, 0.3333, 0.3959], ["Ga", 0.3333, 0.6667, 0.3959], ["Ga", 0.3333, 0.1667, 0.3959], ["Ga", 0.5, 0.5, 0.3959], ["Ga", 0.6667, 0.8333, 0.3959], ["Ga", 0.5, 0.0, 0.3959], ["Ga", 0.6667, 0.3333, 0.3959], ["Ga", 0.8333, 0.6667, 0.3959], ["Ga", 0.8333, 0.1667, 0.3959], ["N", 0.1667, 0.6667, 0.3815], ["N", 0.3333, 1.0, 0.3815], ["N", 0.1667, 0.1667, 0.3815], ["N", 0.3333, 0.5, 0.3815], ["N", 0.5, 0.8333, 0.3815], ["N", 0.5, 0.3333, 0.3815], ["N", 0.6667, 0.6667, 0.3815], ["N", 0.8333, 1.0, 0.3815], ["N", 0.6667, 0.1667, 0.3815], ["N", 0.8333, 0.5, 0.3815], ["N", 0.0, 0.8333, 0.3815], ["N", 1.0, 0.3333, 0.3815], ["H", 0.3333, 1.0, 0.3587], ["H", 0.1667, 0.1667, 0.3587], ["H", 0.3333, 0.5, 0.3587], ["H", 0.5, 0.8333, 0.3587], ["H", 0.6667, 0.6667, 0.3587], ["H", 0.6667, 0.1667, 0.3587], ["H", 0.8333, 0.5, 0.3587], ["H", 0.0, 0.8333, 0.3587], ["H", 1.0, 0.3333, 0.3587], ["Ga", 0.001, 0.4983, 0.0037], ["Ga", 0.1628, 0.8302, 0.9987], ["Ga", 0.9988, 0.9984, 0.0026], ["Ga", 0.1644, 0.3323, 0.0013], ["Ga", 0.3307, 0.6657, 0.9979], ["Ga", 0.3332, 0.1678, 0.999], ["Ga", 0.4994, 0.4986, 0.9989], ["Ga", 0.6629, 0.8294, 0.9996], ["Ga", 0.4952, 0.9965, 0.9965], ["Ga", 0.6641, 0.3279, 0.9996], ["Ga", 0.8316, 0.6644, 0.002], ["Ga", 0.8293, 0.1636, 0.0002], ["N", 0.169, 0.6681, 0.015], ["N", 0.3303, 0.9996, 0.0128], ["N", 0.1669, 0.1667, 0.0147], ["N", 0.333, 0.5001, 0.0133], ["N", 0.4971, 0.8317, 0.013], ["N", 0.4994, 0.3331, 0.0138], ["N", 0.6635, 0.6634, 0.0147], ["N", 0.8295, 0.9964, 0.0143], ["N", 0.6601, 0.1607, 0.014], ["N", 0.8298, 0.4953, 0.0147], ["N", 0.9996, 0.8317, 0.0152], ["N", 0.9971, 0.3283, 0.0155], ["Ga", 0.1683, 0.668, 0.0583], ["Ga", 0.3334, 0.0001, 0.057], ["Ga", 0.1675, 0.1669, 0.0583], ["Ga", 0.3339, 0.5009, 0.0576], ["Ga", 0.4994, 0.8335, 0.0571], ["Ga", 0.5, 0.3335, 0.0577], ["Ga", 0.6658, 0.6662, 0.0582], ["Ga", 0.8323, 0.9994, 0.0581], ["Ga", 0.665, 0.1653, 0.0576], ["Ga", 0.8321, 0.4989, 0.0584], ["Ga", 0.0009, 0.8331, 0.0585], ["Ga", 0.9995, 0.3319, 0.0588], ["N", 0.0, 0.5, 0.0725], ["N", 0.1667, 0.8333, 0.0725], ["N", 0.0, 0.0, 0.0725], ["N", 0.1667, 0.3333, 0.0725], ["N", 0.3333, 0.6667, 0.0725], ["N", 0.3333, 0.1667, 0.0725], ["N", 0.5, 0.5, 0.0725], ["N", 0.6667, 0.8333, 0.0725], ["N", 0.5, 0.0, 0.0725], ["N", 0.6667, 0.3333, 0.0725], ["N", 0.8333, 0.6667, 0.0725], ["N", 0.8333, 0.1667, 0.0725], ["Ga", 0.0, 0.5, 0.1164], ["Ga", 0.1667, 0.8333, 0.1164], ["Ga", 0.0, 0.0, 0.1164], ["Ga", 0.1667, 0.3333, 0.1164], ["Ga", 0.3333, 0.6667, 0.1164], ["Ga", 0.3333, 0.1667, 0.1164], ["Ga", 0.5, 0.5, 0.1164], ["Ga", 0.6667, 0.8333, 0.1164], ["Ga", 0.5, 0.0, 0.1164], ["Ga", 0.6667, 0.3333, 0.1164], ["Ga", 0.8333, 0.6667, 0.1164], ["Ga", 0.8333, 0.1667, 0.1164], ["N", 0.1667, 0.6667, 0.1307], ["N", 0.3333, 1.0, 0.1307], ["N", 0.1667, 0.1667, 0.1307], ["N", 0.3333, 0.5, 0.1307], ["N", 0.5, 0.8333, 0.1307], ["N", 0.5, 0.3333, 0.1307], ["N", 0.6667, 0.6667, 0.1307], ["N", 0.8333, 1.0, 0.1307], ["N", 0.6667, 0.1667, 0.1307], ["N", 0.8333, 0.5, 0.1307], ["N", 0.0, 0.8333, 0.1307], ["N", 1.0, 0.3333, 0.1307], ["Ga", 0.1667, 0.6667, 0.1746], ["Ga", 0.3333, 1.0, 0.1746], ["Ga", 0.1667, 0.1667, 0.1746], ["Ga", 0.3333, 0.5, 0.1746], ["Ga", 0.5, 0.8333, 0.1746], ["Ga", 0.5, 0.3333, 0.1746], ["Ga", 0.6667, 0.6667, 0.1746], ["Ga", 0.8333, 1.0, 0.1746], ["Ga", 0.6667, 0.1667, 0.1746], ["Ga", 0.8333, 0.5, 0.1746], ["Ga", 0.0, 0.8333, 0.1746], ["Ga", 1.0, 0.3333, 0.1746], ["N", 0.0, 0.5, 0.1889], ["N", 0.1667, 0.8333, 0.1889], ["N", 0.0, 0.0, 0.1889], ["N", 0.1667, 0.3333, 0.1889], ["N", 0.3333, 0.6667, 0.1889], ["N", 0.3333, 0.1667, 0.1889], ["N", 0.5, 0.5, 0.1889], ["N", 0.6667, 0.8333, 0.1889], ["N", 0.5, 0.0, 0.1889], ["N", 0.6667, 0.3333, 0.1889], ["N", 0.8333, 0.6667, 0.1889], ["N", 0.8333, 0.1667, 0.1889], ["Ga", 0.0, 0.5, 0.2328], ["Ga", 0.1667, 0.8333, 0.2328], ["Ga", 0.0, 0.0, 0.2328], ["Ga", 0.1667, 0.3333, 0.2328], ["Ga", 0.3333, 0.6667, 0.2328], ["Ga", 0.3333, 0.1667, 0.2328], ["Ga", 0.5, 0.5, 0.2328], ["Ga", 0.6667, 0.8333, 0.2328], ["Ga", 0.5, 0.0, 0.2328], ["Ga", 0.6667, 0.3333, 0.2328], ["Ga", 0.8333, 0.6667, 0.2328], ["Ga", 0.8333, 0.1667, 0.2328], ["N", 0.1667, 0.6667, 0.2471], ["N", 0.3333, 1.0, 0.2471], ["N", 0.1667, 0.1667, 0.2471], ["N", 0.3333, 0.5, 0.2471], ["N", 0.5, 0.8333, 0.2471], ["N", 0.5, 0.3333, 0.2471], ["N", 0.6667, 0.6667, 0.2471], ["N", 0.8333, 1.0, 0.2471], ["N", 0.6667, 0.1667, 0.2471], ["N", 0.8333, 0.5, 0.2471], ["N", 0.0, 0.8333, 0.2471], ["N", 1.0, 0.3333, 0.2471], ["H", 0.3333, 1.0, 0.27], ["H", 0.1667, 0.1667, 0.27], ["H", 0.3333, 0.5, 0.27], ["H", 0.5, 0.8333, 0.27], ["H", 0.6667, 0.6667, 0.27], ["H", 0.6667, 0.1667, 0.27], ["H", 0.8333, 0.5, 0.27], ["H", 0.0, 0.8333, 0.27], ["H", 1.0, 0.3333, 0.27], ["O", 0.4553, 0.7929, 0.9022], ["O", 0.0062, 0.0125, 0.9032], ["O", 0.8357, 0.7348, 0.795], ["Zr", 0.2873, 0.8895, 0.8132], ["Sc", 0.9844, 0.3034, 0.8127], ["Zr", 0.3074, 0.8318, 0.9298], ["O", 0.3829, 0.2842, 0.8441], ["O", 0.636, 0.6761, 0.847], ["Zr", 0.2403, 0.4008, 0.7552], ["O", 0.6963, 0.3895, 0.6696], ["O", 0.7171, 0.9459, 0.7826], ["O", 0.1284, 0.6404, 0.9128], ["Zr", 0.447, 0.7334, 0.859], ["Zr", 0.7312, 0.609, 0.8806], ["O", 0.3019, 0.7679, 0.8441], ["O", 0.1142, 0.2535, 0.8449], ["O", 0.8621, 0.7029, 0.6688], ["Zr", 0.0805, 0.5904, 0.7602], ["O", 0.6923, 0.4672, 0.7244], ["O", 0.5117, 0.4814, 0.8956], ["O", 0.325, 0.3551, 0.7915], ["O", 0.0434, 0.1555, 0.7872], ["O", 0.1773, 0.84, 0.6684], ["O", 0.0776, 0.4133, 0.773], ["Zr", 0.6414, 0.0688, 0.8092], ["O", 0.8646, 0.5132, 0.773], ["O", 0.2556, 0.9438, 0.8955], ["Sc", 0.8454, 0.837, 0.9372], ["Zr", 0.7535, 0.8367, 0.8188], ["Zr", 0.506, 0.7708, 0.7646], ["O", 0.1243, 0.3095, 0.6695], ["O", 0.7833, 0.1718, 0.7248], ["O", 0.3104, 0.6168, 0.764], ["O", 0.9126, 0.3859, 0.9147], ["O", 0.1534, 0.3264, 0.9591], ["O", 0.8112, 0.1642, 0.9598], ["Zr", 0.9363, 0.5896, 0.9329], ["Zr", 0.8864, 0.5751, 0.8184], ["Zr", 0.9155, 0.8758, 0.7013], ["O", 0.503, 0.9878, 0.6713], ["O", 0.1462, 0.6692, 0.7205], ["O", 0.0041, 0.0045, 0.9608], ["Zr", 0.7353, 0.2137, 0.9264], ["O", 0.9163, 0.9507, 0.8488], ["Sc", 0.888, 0.1055, 0.7554], ["O", 0.3435, 0.2597, 0.7292], ["O", 0.4792, 0.0646, 0.8372], ["O", 0.6006, 0.6754, 0.7337], ["O", 0.6922, 0.4811, 0.8404], ["O", 0.5717, 0.6642, 0.7914], ["O", 0.3445, 0.204, 0.6698], ["O", 0.3312, 0.1972, 0.9573], ["Zr", 0.7292, 0.3074, 0.751], ["O", 0.6664, 0.8363, 0.6714], ["O", 0.6595, 0.8021, 0.9585], ["O", 0.4631, 0.9715, 0.9555], ["Zr", 0.5206, 0.483, 0.8191], ["O", 0.5691, 0.1709, 0.7786], ["O", 0.2708, 0.0559, 0.7888], ["O", 0.8946, 0.7127, 0.7269], ["O", 0.0872, 0.012, 0.7218], ["O", 0.7352, 0.4821, 0.9123], ["Zr", 0.6651, 0.9983, 0.6963], ["O", 0.4978, 0.8353, 0.7202], ["Zr", 0.3011, 0.8247, 0.6969], ["Zr", 0.1494, 0.1644, 0.9355], ["Zr", 0.5046, 0.6581, 0.9289], ["Zr", 0.1216, 0.4598, 0.9289], ["O", 0.6914, 0.7452, 0.9051], ["O", 0.5006, 0.4974, 0.9563], ["O", 0.8195, 0.1577, 0.6683], ["O", 0.0665, 0.2532, 0.7264], ["Zr", 0.4801, 0.6395, 0.6956], ["Zr", 0.7193, 0.6166, 0.7588], ["O", 0.6476, 0.3118, 0.9578], ["O", 0.7695, 0.0909, 0.8984], ["O", 0.3506, 0.6861, 0.6704], ["O", 0.8468, 0.6767, 0.9609], ["Zr", 0.8645, 0.5533, 0.6957], ["O", 0.3079, 0.2242, 0.9014], ["O", 0.3062, 0.523, 0.9047], ["O", 0.0915, 0.2779, 0.9024], ["O", 0.9318, 0.7124, 0.8531], ["O", 0.3196, 0.9521, 0.7301], ["O", 0.5986, 0.4425, 0.7817], ["O", 0.3304, 0.6595, 0.9553], ["O", 0.0157, 0.505, 0.9631], ["Zr", 0.9643, 0.3145, 0.6947], ["O", 0.8102, 0.9573, 0.7215], ["O", 0.1531, 0.8072, 0.9576], ["O", 0.8158, 0.2185, 0.7821], ["O", 0.1132, 0.7267, 0.7945], ["O", 0.371, 0.5286, 0.8437], ["Zr", 0.3927, 0.1228, 0.7511], ["O", 0.9205, 0.4335, 0.7247], ["Zr", 0.1804, 0.1828, 0.6966], ["Zr", 0.3965, 0.1223, 0.8708], ["Zr", 0.2882, 0.374, 0.8755], ["O", 0.9802, 0.4803, 0.6689], ["O", 0.5462, 0.2003, 0.9023], ["Zr", 0.0537, 0.8921, 0.8756], ["O", 0.2002, 0.0026, 0.8426], ["O", 0.8251, 0.1477, 0.8368], ["O", 0.3204, 0.4812, 0.7154], ["O", 0.963, 0.4579, 0.8281], ["O", 0.0215, 0.0212, 0.6679], ["O", 0.5617, 0.2077, 0.7215], ["O", 0.4468, 0.8972, 0.7881], ["Sc", 0.5245, 0.337, 0.6957], ["Zr", 0.9244, 0.1183, 0.8738], ["O", 0.5163, 0.5088, 0.6708], ["Zr", 0.2, 0.1673, 0.8127], ["Zr", 0.5156, 0.3447, 0.9293], ["O", 0.6024, 0.8883, 0.8355], ["O", 0.929, 0.7456, 0.9074]]}, "structure_after_r2scan": {"lattice_angstrom": [[9.567, 5.524, 0.0], [-9.567, 5.524, 0.0], [0.0, 0.0, 44.632]], "sites_fractional": [["Ga", 0.0014, 0.5012, 0.6278], ["Ga", 0.1679, 0.8362, 0.6285], ["Ga", 0.0041, 0.0043, 0.6272], ["Ga", 0.1641, 0.3329, 0.6288], ["Ga", 0.3356, 0.6695, 0.629], ["Ga", 0.3363, 0.1708, 0.6288], ["Ga", 0.504, 0.5006, 0.629], ["Ga", 0.6679, 0.8344, 0.6292], ["Ga", 0.5007, 0.001, 0.63], ["Ga", 0.674, 0.3416, 0.629], ["Ga", 0.838, 0.6739, 0.6276], ["Ga", 0.8332, 0.1665, 0.6268], ["N", 0.1688, 0.6678, 0.6145], ["N", 0.3367, 0.0041, 0.6149], ["N", 0.1706, 0.1711, 0.6138], ["N", 0.3344, 0.5002, 0.6157], ["N", 0.5025, 0.8359, 0.6144], ["N", 0.5044, 0.336, 0.6144], ["N", 0.6683, 0.669, 0.6145], ["N", 0.834, 0.9999, 0.6141], ["N", 0.6666, 0.17, 0.615], ["N", 0.838, 0.5067, 0.6137], ["N", 0.0041, 0.8382, 0.6133], ["N", 0.9996, 0.334, 0.6136], ["Ga", 0.1671, 0.6669, 0.5707], ["Ga", 0.3341, 0.0008, 0.571], ["Ga", 0.1676, 0.1675, 0.5704], ["Ga", 0.3334, 0.5, 0.5712], ["Ga", 0.5005, 0.8339, 0.5708], ["Ga", 0.5006, 0.3337, 0.5707], ["Ga", 0.6668, 0.6671, 0.5707], ["Ga", 0.8331, 0.9994, 0.5703], ["Ga", 0.6658, 0.167, 0.5709], ["Ga", 0.8339, 0.5009, 0.5703], ["Ga", 0.0008, 0.8339, 0.5701], ["Ga", 0.0003, 0.3336, 0.5701], ["N", 0.0, 0.5, 0.5561], ["N", 0.1667, 0.8333, 0.5561], ["N", 0.0, 0.0, 0.5561], ["N", 0.1667, 0.3333, 0.5561], ["N", 0.3333, 0.6667, 0.5561], ["N", 0.3333, 0.1667, 0.5561], ["N", 0.5, 0.5, 0.5561], ["N", 0.6667, 0.8333, 0.5561], ["N", 0.5, 0.0, 0.5561], ["N", 0.6667, 0.3333, 0.5561], ["N", 0.8333, 0.6667, 0.5561], ["N", 0.8333, 0.1667, 0.5561], ["Ga", 0.0, 0.5, 0.5123], ["Ga", 0.1667, 0.8333, 0.5123], ["Ga", 0.0, 0.0, 0.5123], ["Ga", 0.1667, 0.3333, 0.5123], ["Ga", 0.3333, 0.6667, 0.5123], ["Ga", 0.3333, 0.1667, 0.5123], ["Ga", 0.5, 0.5, 0.5123], ["Ga", 0.6667, 0.8333, 0.5123], ["Ga", 0.5, 0.0, 0.5123], ["Ga", 0.6667, 0.3333, 0.5123], ["Ga", 0.8333, 0.6667, 0.5123], ["Ga", 0.8333, 0.1667, 0.5123], ["N", 0.1667, 0.6667, 0.4979], ["N", 0.3333, 1.0, 0.4979], ["N", 0.1667, 0.1667, 0.4979], ["N", 0.3333, 0.5, 0.4979], ["N", 0.5, 0.8333, 0.4979], ["N", 0.5, 0.3333, 0.4979], ["N", 0.6667, 0.6667, 0.4979], ["N", 0.8333, 1.0, 0.4979], ["N", 0.6667, 0.1667, 0.4979], ["N", 0.8333, 0.5, 0.4979], ["N", 0.0, 0.8333, 0.4979], ["N", 1.0, 0.3333, 0.4979], ["Ga", 0.1667, 0.6667, 0.4541], ["Ga", 0.3333, 1.0, 0.4541], ["Ga", 0.1667, 0.1667, 0.4541], ["Ga", 0.3333, 0.5, 0.4541], ["Ga", 0.5, 0.8333, 0.4541], ["Ga", 0.5, 0.3333, 0.4541], ["Ga", 0.6667, 0.6667, 0.4541], ["Ga", 0.8333, 1.0, 0.4541], ["Ga", 0.6667, 0.1667, 0.4541], ["Ga", 0.8333, 0.5, 0.4541], ["Ga", 0.0, 0.8333, 0.4541], ["Ga", 1.0, 0.3333, 0.4541], ["N", 0.0, 0.5, 0.4397], ["N", 0.1667, 0.8333, 0.4397], ["N", 0.0, 0.0, 0.4397], ["N", 0.1667, 0.3333, 0.4397], ["N", 0.3333, 0.6667, 0.4397], ["N", 0.3333, 0.1667, 0.4397], ["N", 0.5, 0.5, 0.4397], ["N", 0.6667, 0.8333, 0.4397], ["N", 0.5, 0.0, 0.4397], ["N", 0.6667, 0.3333, 0.4397], ["N", 0.8333, 0.6667, 0.4397], ["N", 0.8333, 0.1667, 0.4397], ["Ga", 0.0, 0.5, 0.3959], ["Ga", 0.1667, 0.8333, 0.3959], ["Ga", 0.0, 0.0, 0.3959], ["Ga", 0.1667, 0.3333, 0.3959], ["Ga", 0.3333, 0.6667, 0.3959], ["Ga", 0.3333, 0.1667, 0.3959], ["Ga", 0.5, 0.5, 0.3959], ["Ga", 0.6667, 0.8333, 0.3959], ["Ga", 0.5, 0.0, 0.3959], ["Ga", 0.6667, 0.3333, 0.3959], ["Ga", 0.8333, 0.6667, 0.3959], ["Ga", 0.8333, 0.1667, 0.3959], ["N", 0.1667, 0.6667, 0.3815], ["N", 0.3333, 1.0, 0.3815], ["N", 0.1667, 0.1667, 0.3815], ["N", 0.3333, 0.5, 0.3815], ["N", 0.5, 0.8333, 0.3815], ["N", 0.5, 0.3333, 0.3815], ["N", 0.6667, 0.6667, 0.3815], ["N", 0.8333, 1.0, 0.3815], ["N", 0.6667, 0.1667, 0.3815], ["N", 0.8333, 0.5, 0.3815], ["N", 0.0, 0.8333, 0.3815], ["N", 1.0, 0.3333, 0.3815], ["H", 0.3333, 1.0, 0.3587], ["H", 0.1667, 0.1667, 0.3587], ["H", 0.3333, 0.5, 0.3587], ["H", 0.5, 0.8333, 0.3587], ["H", 0.6667, 0.6667, 0.3587], ["H", 0.6667, 0.1667, 0.3587], ["H", 0.8333, 0.5, 0.3587], ["H", 0.0, 0.8333, 0.3587], ["H", 1.0, 0.3333, 0.3587], ["Ga", 0.0008, 0.4977, 0.0037], ["Ga", 0.1632, 0.8295, 0.999], ["Ga", 0.9983, 0.9976, 0.0026], ["Ga", 0.1637, 0.3315, 0.0012], ["Ga", 0.3309, 0.665, 0.9982], ["Ga", 0.3326, 0.1671, 0.9993], ["Ga", 0.4994, 0.4978, 0.9989], ["Ga", 0.6629, 0.8289, 0.9998], ["Ga", 0.4948, 0.9958, 0.9965], ["Ga", 0.6633, 0.3269, 0.9996], ["Ga", 0.8316, 0.6635, 0.002], ["Ga", 0.8284, 0.163, 0.0004], ["N", 0.1689, 0.6671, 0.0151], ["N", 0.3305, 0.9992, 0.0129], ["N", 0.1663, 0.1661, 0.0147], ["N", 0.3328, 0.4991, 0.0133], ["N", 0.4972, 0.8315, 0.0131], ["N", 0.4991, 0.3325, 0.0139], ["N", 0.6637, 0.6627, 0.0147], ["N", 0.8294, 0.996, 0.0144], ["N", 0.6594, 0.16, 0.0141], ["N", 0.8297, 0.4945, 0.0147], ["N", 0.9996, 0.8311, 0.0152], ["N", 0.9968, 0.3278, 0.0155], ["Ga", 0.1683, 0.6679, 0.0583], ["Ga", 0.3335, 0.0, 0.057], ["Ga", 0.1674, 0.1669, 0.0584], ["Ga", 0.3338, 0.5008, 0.0576], ["Ga", 0.4994, 0.8337, 0.0572], ["Ga", 0.5, 0.3335, 0.0577], ["Ga", 0.6658, 0.6661, 0.0582], ["Ga", 0.8322, 0.9994, 0.0581], ["Ga", 0.6648, 0.1652, 0.0576], ["Ga", 0.8321, 0.4988, 0.0584], ["Ga", 0.0008, 0.833, 0.0585], ["Ga", 0.9994, 0.332, 0.0587], ["N", 0.0, 0.5, 0.0725], ["N", 0.1667, 0.8333, 0.0725], ["N", 0.0, 0.0, 0.0725], ["N", 0.1667, 0.3333, 0.0725], ["N", 0.3333, 0.6667, 0.0725], ["N", 0.3333, 0.1667, 0.0725], ["N", 0.5, 0.5, 0.0725], ["N", 0.6667, 0.8333, 0.0725], ["N", 0.5, 0.0, 0.0725], ["N", 0.6667, 0.3333, 0.0725], ["N", 0.8333, 0.6667, 0.0725], ["N", 0.8333, 0.1667, 0.0725], ["Ga", 0.0, 0.5, 0.1164], ["Ga", 0.1667, 0.8333, 0.1164], ["Ga", 0.0, 0.0, 0.1164], ["Ga", 0.1667, 0.3333, 0.1164], ["Ga", 0.3333, 0.6667, 0.1164], ["Ga", 0.3333, 0.1667, 0.1164], ["Ga", 0.5, 0.5, 0.1164], ["Ga", 0.6667, 0.8333, 0.1164], ["Ga", 0.5, 0.0, 0.1164], ["Ga", 0.6667, 0.3333, 0.1164], ["Ga", 0.8333, 0.6667, 0.1164], ["Ga", 0.8333, 0.1667, 0.1164], ["N", 0.1667, 0.6667, 0.1307], ["N", 0.3333, 1.0, 0.1307], ["N", 0.1667, 0.1667, 0.1307], ["N", 0.3333, 0.5, 0.1307], ["N", 0.5, 0.8333, 0.1307], ["N", 0.5, 0.3333, 0.1307], ["N", 0.6667, 0.6667, 0.1307], ["N", 0.8333, 1.0, 0.1307], ["N", 0.6667, 0.1667, 0.1307], ["N", 0.8333, 0.5, 0.1307], ["N", 0.0, 0.8333, 0.1307], ["N", 1.0, 0.3333, 0.1307], ["Ga", 0.1667, 0.6667, 0.1746], ["Ga", 0.3333, 1.0, 0.1746], ["Ga", 0.1667, 0.1667, 0.1746], ["Ga", 0.3333, 0.5, 0.1746], ["Ga", 0.5, 0.8333, 0.1746], ["Ga", 0.5, 0.3333, 0.1746], ["Ga", 0.6667, 0.6667, 0.1746], ["Ga", 0.8333, 1.0, 0.1746], ["Ga", 0.6667, 0.1667, 0.1746], ["Ga", 0.8333, 0.5, 0.1746], ["Ga", 0.0, 0.8333, 0.1746], ["Ga", 1.0, 0.3333, 0.1746], ["N", 0.0, 0.5, 0.1889], ["N", 0.1667, 0.8333, 0.1889], ["N", 0.0, 0.0, 0.1889], ["N", 0.1667, 0.3333, 0.1889], ["N", 0.3333, 0.6667, 0.1889], ["N", 0.3333, 0.1667, 0.1889], ["N", 0.5, 0.5, 0.1889], ["N", 0.6667, 0.8333, 0.1889], ["N", 0.5, 0.0, 0.1889], ["N", 0.6667, 0.3333, 0.1889], ["N", 0.8333, 0.6667, 0.1889], ["N", 0.8333, 0.1667, 0.1889], ["Ga", 0.0, 0.5, 0.2328], ["Ga", 0.1667, 0.8333, 0.2328], ["Ga", 0.0, 0.0, 0.2328], ["Ga", 0.1667, 0.3333, 0.2328], ["Ga", 0.3333, 0.6667, 0.2328], ["Ga", 0.3333, 0.1667, 0.2328], ["Ga", 0.5, 0.5, 0.2328], ["Ga", 0.6667, 0.8333, 0.2328], ["Ga", 0.5, 0.0, 0.2328], ["Ga", 0.6667, 0.3333, 0.2328], ["Ga", 0.8333, 0.6667, 0.2328], ["Ga", 0.8333, 0.1667, 0.2328], ["N", 0.1667, 0.6667, 0.2471], ["N", 0.3333, 1.0, 0.2471], ["N", 0.1667, 0.1667, 0.2471], ["N", 0.3333, 0.5, 0.2471], ["N", 0.5, 0.8333, 0.2471], ["N", 0.5, 0.3333, 0.2471], ["N", 0.6667, 0.6667, 0.2471], ["N", 0.8333, 1.0, 0.2471], ["N", 0.6667, 0.1667, 0.2471], ["N", 0.8333, 0.5, 0.2471], ["N", 0.0, 0.8333, 0.2471], ["N", 1.0, 0.3333, 0.2471], ["H", 0.3333, 1.0, 0.27], ["H", 0.1667, 0.1667, 0.27], ["H", 0.3333, 0.5, 0.27], ["H", 0.5, 0.8333, 0.27], ["H", 0.6667, 0.6667, 0.27], ["H", 0.6667, 0.1667, 0.27], ["H", 0.8333, 0.5, 0.27], ["H", 0.0, 0.8333, 0.27], ["H", 1.0, 0.3333, 0.27], ["O", 0.4534, 0.7865, 0.902], ["O", 0.0062, 0.0066, 0.9032], ["O", 0.8349, 0.7264, 0.7957], ["Zr", 0.2844, 0.8812, 0.813], ["Sc", 0.9822, 0.2937, 0.8128], ["Zr", 0.3079, 0.8293, 0.9298], ["O", 0.3805, 0.2768, 0.8442], ["O", 0.6337, 0.668, 0.8471], ["Zr", 0.2432, 0.3958, 0.755], ["O", 0.6922, 0.3821, 0.6699], ["O", 0.7162, 0.9391, 0.7827], ["O", 0.1277, 0.6356, 0.9131], ["Zr", 0.4425, 0.7248, 0.8589], ["Zr", 0.7276, 0.602, 0.8806], ["O", 0.2989, 0.7635, 0.8448], ["O", 0.1116, 0.245, 0.8451], ["O", 0.8603, 0.6968, 0.6689], ["Zr", 0.0773, 0.5802, 0.7602], ["O", 0.6895, 0.4609, 0.7245], ["O", 0.5094, 0.4718, 0.8951], ["O", 0.322, 0.344, 0.7916], ["O", 0.0368, 0.1437, 0.7882], ["O", 0.1776, 0.8355, 0.669], ["O", 0.0783, 0.4059, 0.7734], ["Zr", 0.6382, 0.0611, 0.8096], ["O", 0.8612, 0.5049, 0.7735], ["O", 0.2551, 0.9381, 0.8958], ["Sc", 0.8444, 0.8322, 0.9372], ["Zr", 0.7514, 0.829, 0.819], ["Zr", 0.508, 0.7657, 0.7648], ["O", 0.1231, 0.3048, 0.6697], ["O", 0.7824, 0.1676, 0.7251], ["O", 0.3156, 0.6075, 0.7648], ["O", 0.9101, 0.3815, 0.915], ["O", 0.1519, 0.3232, 0.9592], ["O", 0.8083, 0.1615, 0.9602], ["Zr", 0.9337, 0.5833, 0.9326], ["Zr", 0.886, 0.5669, 0.819], ["Zr", 0.9118, 0.8681, 0.7014], ["O", 0.5041, 0.9846, 0.6715], ["O", 0.1563, 0.6626, 0.7214], ["O", 0.0024, 0.0011, 0.9609], ["Zr", 0.7311, 0.2072, 0.9265], ["O", 0.9119, 0.9396, 0.8495], ["Sc", 0.8858, 0.0991, 0.7559], ["O", 0.3392, 0.253, 0.7295], ["O", 0.4789, 0.058, 0.8377], ["O", 0.6026, 0.6706, 0.7337], ["O", 0.69, 0.4728, 0.8403], ["O", 0.573, 0.6576, 0.7916], ["O", 0.3421, 0.1994, 0.6701], ["O", 0.3287, 0.195, 0.9577], ["Zr", 0.7263, 0.3004, 0.7515], ["O", 0.6683, 0.8333, 0.6714], ["O", 0.6595, 0.7988, 0.9588], ["O", 0.4647, 0.9711, 0.9554], ["Zr", 0.5181, 0.4738, 0.8191], ["O", 0.5659, 0.1635, 0.779], ["O", 0.2661, 0.0458, 0.7888], ["O", 0.8934, 0.7051, 0.7269], ["O", 0.0826, 0.0047, 0.7221], ["O", 0.7325, 0.477, 0.9127], ["Zr", 0.6662, 0.9953, 0.6965], ["O", 0.4991, 0.8305, 0.7202], ["Zr", 0.3028, 0.8205, 0.6973], ["Zr", 0.1475, 0.1604, 0.9356], ["Zr", 0.5034, 0.6559, 0.9295], ["Zr", 0.1184, 0.4542, 0.9286], ["O", 0.6881, 0.7372, 0.9056], ["O", 0.5005, 0.4947, 0.9564], ["O", 0.8206, 0.1546, 0.6686], ["O", 0.0657, 0.2481, 0.7267], ["Zr", 0.4811, 0.6357, 0.6957], ["Zr", 0.7193, 0.6097, 0.7591], ["O", 0.645, 0.3079, 0.9581], ["O", 0.7705, 0.0867, 0.8989], ["O", 0.3513, 0.6816, 0.6705], ["O", 0.8472, 0.6727, 0.9611], ["Zr", 0.859, 0.5452, 0.6956], ["O", 0.3058, 0.2177, 0.9017], ["O", 0.3057, 0.5167, 0.9052], ["O", 0.0894, 0.2721, 0.9025], ["O", 0.9318, 0.7022, 0.8537], ["O", 0.3207, 0.9475, 0.7305], ["O", 0.5959, 0.4345, 0.7815], ["O", 0.3327, 0.6592, 0.9558], ["O", 0.0144, 0.5013, 0.9632], ["Zr", 0.9653, 0.3115, 0.6951], ["O", 0.8089, 0.9526, 0.7218], ["O", 0.1576, 0.8076, 0.958], ["O", 0.8134, 0.2115, 0.7825], ["O", 0.1122, 0.7161, 0.7948], ["O", 0.3682, 0.521, 0.8437], ["Zr", 0.3903, 0.1176, 0.7515], ["O", 0.9201, 0.43, 0.725], ["Zr", 0.1763, 0.1746, 0.6968], ["Zr", 0.395, 0.1159, 0.8709], ["Zr", 0.2868, 0.3679, 0.8757], ["O", 0.9783, 0.476, 0.6692], ["O", 0.544, 0.1951, 0.9025], ["Zr", 0.0519, 0.884, 0.8757], ["O", 0.1995, 0.9959, 0.8429], ["O", 0.822, 0.1378, 0.837], ["O", 0.3225, 0.4757, 0.7152], ["O", 0.9608, 0.448, 0.8286], ["O", 0.019, 0.0151, 0.6682], ["O", 0.5588, 0.2034, 0.7221], ["O", 0.4449, 0.8891, 0.7885], ["Sc", 0.5212, 0.3316, 0.696], ["Zr", 0.9231, 0.1109, 0.8739], ["O", 0.5181, 0.5067, 0.6708], ["Zr", 0.1967, 0.1578, 0.8129], ["Zr", 0.5131, 0.3399, 0.9292], ["O", 0.5981, 0.8781, 0.8352], ["O", 0.9264, 0.74, 0.9076]]}, "definitions": "The barrier for holes is the channel's valence edge less the insulator's, and that for electrons is the insulator's conduction edge less the channel's. By our own rule, the glass's valence edge passes over one filled level for every 20 anions, which in oxides usually puts it 0.2 to 0.7 eV under the highest, and with nitrogen can put it further. Its conduction edge passes over up to as many empty levels that are spread over fewer than ten atoms.", "run_times": ["r²SCAN and HSE06 on the channel's crystal (4 atoms): 11 s on 16 vCPUs (Intel Xeon).", "melt, quench and vibrations of the glass with PET-MAD, 6 runs (103 atoms): 1,187 to 2,094 s each on 4 vCPUs (AMD EPYC, Intel Xeon).", "r²SCAN relaxation of the glass in the DFT code, 6 runs (103 atoms): 127 to 1,680 s each on 16 vCPUs (AMD EPYC, Intel Xeon).", "levels of the glass in the DFT code, once with HSE06 and twice with dielectric-dependent PBE0, 6 runs (103 atoms): 206 to 635 s each on 16 vCPUs (AMD EPYC, Intel Xeon).", "melt and quench of the insulator on the channel with PET-MAD, 10 runs (283 atoms): 643 to 2,051 s each on 16 vCPUs (AMD EPYC, Intel Xeon).", "r²SCAN relaxation of the stack in the DFT code, 10 runs (373 atoms): 354 to 1,559 s each on 16 vCPUs (AMD EPYC, Intel Xeon)."]}